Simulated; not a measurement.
{"formula": "BaMoO3(SeO3)", "space_group": "P2_1/c", "property": "point defect", "of": {"defect": "O vacancy", "site": ["O", "4e", 0.1058, 0.6137, 0.0043]}, "method": {"name": "r²SCAN supercell at one k-point, searched from several starting structures in PBEsol, corrected for its size, and set against HSE06's band edges", "program": "VASP 6.6.1, with our DFT code for the band edges and the permittivity, and pydefect 0.10.1 for the correction", "known_error": "Seven anion vacancies' levels were 0.6 eV from measured ones on average; formation energies were 0.5 eV off for Schottky and Frenkel pairs, nearly all in halides, and a like calculation of neutral oxygen vacancies was 0.8 eV off."}, "notes": ["In such a compound of Mo, HSE06's gap may be too wide as well as too narrow, and the levels' depths err with it. The edges' error also passes into the formation energies of charged states, and of those with a shallow or localised carrier.", "The remaining notes are on the crystal's structure and ground state.", "In a wide-gap oxide of Ti, V, Nb, Ta, Mo or W, the gap in r²SCAN is typically 0 to 15% below the measured edge of absorption, by our tests."], "caution": "Some of these results are doubtful; see the notes after them.", "structure": {"cell": {"a": 6.274, "b": 10.217, "c": 8.399, "beta": 95.21}, "sites": [["Ba", "4e", 0.2335, 0.1906, 0.0124], ["Mo", "4e", 0.2731, 0.5793, 0.2319], ["Se", "4e", 0.2084, 0.6025, 0.8243], ["O", "4e", 0.0611, 0.0173, 0.2254], ["O", "4e", 0.0834, 0.7388, 0.7409], ["O", "4e", 0.1058, 0.6137, 0.0043], ["O", "4e", 0.3114, 0.088, 0.6982], ["O", "4e", 0.3163, 0.5894, 0.4414], ["O", "4e", 0.4927, 0.153, 0.3258]], "relaxed_in": "r²SCAN", "starting_structure": "a calculated one from the Materials Project"}, "values": {"host_band_gap_eV": 4.42, "stable_charges": [2, 1, 0], "further_charges_may_be_stable": true, "transition_levels": [{"charges": "+2/+1", "above_valence_band_eV": 1.84, "below_conduction_band_eV": 2.58}, {"charges": "+1/0", "above_valence_band_eV": 2.45, "below_conduction_band_eV": 1.97}], "formation_energy_with_fermi_level_at_valence_band_top_eV": {"+2": -2.98, "+1": -1.13, "0": 1.32}, "formation_energy_with_fermi_level_in_mid_gap_eV": 1.08, "growth_for_these_energies": {"favours_the_defect": "most", "chemical_potentials_from_elements_at_0_K_eV": {"O": -1.14}, "in_equilibrium_with": ["elemental Se", "solid BaMoO₄ from the Materials Project"]}, "opposite_growth": {"chemical_potentials_from_elements_at_0_K_eV": {"O": -1.1}, "in_equilibrium_with": ["O₂ gas at 1000 K and 1 bar"], "adds_to_formation_energy_eV": 0.04}, "unpaired_electrons": {"+2": 0, "+1": 1, "0": 0}, "capture_of_a_carrier": {"charge_before": 0, "captures": "hole", "zero_phonon_line_eV": 2.45, "relaxation_energy_eV": 0.98, "mean_phonon_energy_meV": 61, "huang_rhys_factor": null, "classical_barrier_to_nonradiative_capture_eV": 0.55, "emission_peak_if_radiative_eV": 1.47, "emission_width_at_300_K_eV": 0.63}}, "ground_state": {"method": "r²SCAN", "program": "our DFT code", "energy_above_hull_meV_per_atom": 0, "magnetic_order": "none"}, "notes_on_the_results": {"notes": ["From another starting structure this defect rearranged the whole cell, so a lower form exists, its energies are upper limits, and its levels may be wrong.", "Charges from +2 to 0 were calculated, in a supercell of 72 atoms whose images lie 10.0 Å apart. There, at one mean-value k-point, away from Γ, VASP relaxed eight defect structures with PBEsol, and then, with r²SCAN, the best at each charge that the defect held. A relaxation stops, often at its first step in the second functional, once it is predicted to gain under 4 meV more in the first or 8 meV in the second, and that gain is counted. One that runs out of steps may have up to 50 meV left. The size correction (after Kumagai and Oba) uses a static permittivity of 10.4 to 14.5 by axis. Of two sites it is on the one that is lowest at a charge of +2, by 0.21 eV in PBEsol. Its other charges were started only there, and on another site its levels may differ. Of the six sites that O has, only three were calculated.", "Aligned by the mean electrostatic potential, HSE06's valence-band top lies 0.63 eV below r²SCAN's, and its conduction-band bottom 0.38 eV above r²SCAN's, whose gap is 3.41 eV with the supercell's settings. Unless it is said below, a deep level stays put while those edges move, so its depth changes by that edge's shift.", "At a charge of +2, its nearest Se (at first 1.70 Å away) moves by under 0.05 Å on average. At a charge of +1, with one unpaired electron and 73% of the atoms' spin on one Se and one O, its nearest Se (at first 1.70 Å away) moves about 0.05 Å outwards. At a charge of 0, its nearest Se (at first 1.70 Å away) moves about 0.25 Å inwards.", "At a charge of 0 the defect can capture a hole from the valence-band top, which frees 2.45 eV. The atoms then move, by 4.6 amu^½ Å in mass-weighted distance, and give 0.98 eV to phonons, so the emission peaks at 1.47 eV. Of that relaxation, 0.34 eV is the correction for the cell's size, mostly for the ions' polarisation beyond it. The motion and its forces are only those within the cell. By the forces that set off that motion, the phonons' mean energy is 61 meV, and so the Huang–Rhys factor is 16. That makes the band 0.58 eV wide at half its height in the cold, and 0.63 eV at 300 K. The two states' parabolas cross 0.55 eV up, which is the classical barrier to capture without light. Any error in HSE06's gap passes into these energies. Stiff modes rule the phonons' mean energy, and far softer ones the atoms' motion, so that Huang–Rhys factor can't be trusted. The hole is taken from its band's edge, though by this method it first traps itself in this crystal, by 0.75 eV, which would lower the zero-phonon line by as much. In our tests in GaN, this method's emission peaks were 0.15 to 0.9 eV too low.", "It didn't settle on every site, so a lower one may have been missed. No run was made at a negative charge, since the search stops where PBEsol shows no level of the defect's own for more electrons, so such a state isn't ruled out.", "O₂ is taken as no richer than at 1000 K and 1 bar, and all else is at 0 K. With the Fermi level less than 1.49 eV above the valence-band top its energy is below zero, so it would form until it had pushed the Fermi level back."]}, "run_times": {"this_property": ["Our DFT code, r²SCAN single point (36 atoms, 24 k-points): 34 s on 4 vCPUs (AMD EPYC).", "Our DFT code, HSE06 single point with band energies (36 atoms, 12 k-points, bands at 2 k-points): 4.0 min on 16 vCPUs (AMD EPYC).", "Our DFT code, r²SCAN single point with band energies (36 atoms, 45 k-points, bands at 4 k-points): 14 s on 16 vCPUs (AMD EPYC).", "Our DFT code, r²SCAN DFPT Γ-point phonons, permittivity and Born charges with their ground state (36 atoms, 24 k-points, further k-points of its own for the field's response): 2.3 min on 16 vCPUs (AMD EPYC).", "pydefect, finite-size charge corrections, 10 runs: 1 to 3 s each on 4 vCPUs, summing to 20 s.", "Its runs, timed or not, include those on the perfect crystal, and any on an element, but not those behind its hull of competing phases."]}}